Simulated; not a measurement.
{"formula": "C21H16ClNO", "space_group": "P-1", "property": "spin–orbit splittings at the band edges", "method": {"name": "r²SCAN with spin–orbit coupling", "program": "dft", "known_error": "In our tests on 11 semiconductors with no atom heavier than tellurium, r²SCAN's split-off energies were typically 5% under the measured ones (in Carrier and Wei, arXiv:cond-mat/0403409), while its gaps are usually too narrow, and its spin splittings have had only one test against measurement (Sakano et al., arXiv:1205.3005)."}, "notes": ["The bands, and so the gap, were made self-consistent with spin–orbit coupling, with no atom moved.", "The crystal has an inversion, which with time reversal keeps every level twofold, so no band's spins are split.", "Coordinates of k are in the reciprocal axes of the conventional cell.", "The remaining notes are on the crystal's structure and ground state.", "In a crystal of molecules, the gap in r²SCAN+rVV10 was typically 35 to 45% narrower than by G₀W₀ in our tests."], "structure": {"cell": {"a": 8.257, "b": 9.712, "c": 10.934, "alpha": 86.14, "beta": 75.44, "gamma": 69.49}, "sites": [["C", "2i", 0.0258, 0.1462, 0.3911], ["C", "2i", 0.0375, 0.0036, 0.2154], ["C", "2i", 0.0418, 0.9416, 0.6619], ["C", "2i", 0.1724, 0.1794, 0.3205], ["C", "2i", 0.182, 0.0395, 0.143], ["C", "2i", 0.1742, 0.4343, 0.6419], ["C", "2i", 0.1846, 0.3189, 0.7252], ["C", "2i", 0.2486, 0.1283, 0.1962], ["C", "2i", 0.2494, 0.6153, 0.0281], ["C", "2i", 0.2547, 0.9912, 0.0091], ["C", "2i", 0.2753, 0.0932, 0.9174], ["C", "2i", 0.276, 0.4892, 0.0995], ["C", "2i", 0.3091, 0.4193, 0.5325], ["C", "2i", 0.3045, 0.729, 0.0536], ["C", "2i", 0.3267, 0.1857, 0.6976], ["C", "2i", 0.3342, 0.0598, 0.7846], ["C", "2i", 0.3587, 0.4746, 0.198], ["C", "2i", 0.3879, 0.712, 0.1528], ["C", "2i", 0.4145, 0.5866, 0.2244], ["C", "2i", 0.452, 0.2871, 0.5044], ["C", "2i", 0.4591, 0.1697, 0.5854], ["H", "2i", 0.0147, 0.0647, 0.8263], ["H", "2i", 0.0347, 0.8125, 0.5123], ["H", "2i", 0.0618, 0.5363, 0.6631], ["H", "2i", 0.0798, 0.3314, 0.8109], ["H", "2i", 0.1571, 0.9668, 0.6086], ["H", "2i", 0.2287, 0.2436, 0.3633], ["H", "2i", 0.2312, 0.4038, 0.0772], ["H", "2i", 0.2345, 0.206, 0.9489], ["H", "2i", 0.302, 0.5108, 0.4691], ["H", "2i", 0.3143, 0.8345, 0.8798], ["H", "2i", 0.3636, 0.1533, 0.1414], ["H", "2i", 0.3825, 0.3749, 0.252], ["H", "2i", 0.4355, 0.7972, 0.1712], ["H", "2i", 0.4842, 0.5751, 0.2983], ["H", "2i", 0.4327, 0.9349, 0.4363], ["H", "2i", 0.4434, 0.726, 0.5815], ["O", "2i", 0.3868, 0.9324, 0.739], ["N", "2i", 0.2846, 0.8511, 0.9758], ["Cl", "2i", 0.1477, 0.6312, 0.9046]], "relaxed_in": "r²SCAN+rVV10", "starting_structure": "a measured one from the Crystallography Open Database"}, "values": {"r²SCAN_gap_without_the_coupling_eV": 2.54, "r²SCAN_gap_with_the_coupling_eV": 2.54, "valence_top_at": "zone-boundary point k = (0.5, 0.5, 0.5)", "conduction_bottom_at": "zone-boundary point k = (0, 0.5, −0.5)", "valence_spin_splitting_meV": 0, "valence_spin_splitting_coefficient_α_eV_Å": 0, "conduction_spin_splitting_meV": 0, "conduction_spin_splitting_coefficient_α_eV_Å": 0}, "ground_state": {"method": "r²SCAN+rVV10", "program": "dft", "energy_above_hull_meV_per_atom": 223, "magnetic_order": "none"}, "notes_on_the_results": {"notes": ["Without the coupling, neither edge is a threefold level that lies clear of the other bands, so no split-off energy is given.", "The remaining notes are on the crystal's structure and ground state.", "Its volume ends 8% smaller than in the measured structure from which it began. The calculation leaves out thermal and zero-point expansion."]}, "run_times": {"this_property": ["r²SCAN single point, 2 runs (80 atoms): 8 s (18 k-points) and 59 s (60 k-points) on 16 vCPUs.", "r²SCAN single point with band energies, 3 runs (80 atoms, 18 k-points): from 22 s (bands at 15 k-points) to 45 s (bands at 96 k-points) on 16 vCPUs (Intel Xeon), summing to 1.9 min.", "r²SCAN+SOC single point with band energies (80 atoms, 18 k-points, with a search for the band edges over many further k-points): 49 s on 16 vCPUs (Intel Xeon).", "Together these used 61 vCPU-minutes."]}}